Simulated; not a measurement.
{"formula": "Al6C3N2", "space_group": "R-3m", "property": "point defect", "of": {"defect": "N vacancy"}, "method": {"name": "r²SCAN supercell at one k-point, searched from several starting structures in PBEsol, corrected for its size, and set against HSE06's band edges", "program": "VASP 6.6.1, with our DFT code for the band edges and the permittivity, and pydefect 0.10.1 for the correction", "known_error": "Seven anion vacancies' levels were 0.6 eV from measured ones on average; formation energies were 0.5 eV off for Schottky and Frenkel pairs, nearly all in halides, and a like calculation of neutral oxygen vacancies was 0.8 eV off; those tests had no host whose gap r²SCAN closes."}, "notes": ["Charges from +3 to +1 were calculated, in a supercell of 99 atoms whose images lie 9.8 Å apart. There, at one mean-value k-point, away from Γ, VASP relaxed six defect structures with PBEsol, and then, with r²SCAN, the best at each charge that the defect held. A relaxation stops, often at its first step in the second functional, once it is predicted to gain under 4 meV more in the first or 8 meV in the second, and that gain is counted. One that runs out of steps may have up to 50 meV left. The size correction (after Kumagai and Oba) uses a static permittivity of 12.2 to 13.2 by axis, from our DFT code's perturbation theory with r²SCAN. That functional gives this crystal next to no gap, so the permittivity is a rough one, from a coarse k-mesh that avoids the points of high symmetry, and with the response to a field in HSE06."], "caution": "Some of these results are doubtful; see the notes after them.", "values": {"host_band_gap_eV": 0.41, "stable_charges": [1, 0], "further_charges_may_be_stable": true, "transition_levels": [{"charges": "+1/0", "above_valence_band_eV": null, "below_conduction_band_eV": null}], "formation_energy_with_fermi_level_at_valence_band_top_eV": {"+1": 0.9, "0": null}, "formation_energy_with_fermi_level_in_mid_gap_eV": 1.1, "growth_for_these_energies": {"favours_the_defect": "most", "chemical_potentials_from_elements_at_0_K_eV": {"N": -3.26}, "in_equilibrium_with": ["the phases into which the crystal would decompose, in its place", "elemental Al", "solid Al₄C₃ from the Materials Project"]}, "opposite_growth": {"chemical_potentials_from_elements_at_0_K_eV": {"N": -2.88}, "in_equilibrium_with": ["the phases into which the crystal would decompose, in its place", "elemental C", "solid AlN from the Materials Project"], "adds_to_formation_energy_eV": 0.39}}, "structure": {"cell": {"a": 3.257, "c": 40.257}, "sites": [["Al", "6c", 0, 0, 0.0873], ["Al", "6c", 0, 0, 0.1893], ["Al", "6c", 0, 0, 0.3087], ["C", "3a", 0, 0, 0], ["C", "6c", 0, 0, 0.1349], ["N", "6c", 0, 0, 0.2636]], "relaxed_in": "r²SCAN", "starting_structure": "a measured one from the Crystallography Open Database"}, "ground_state": {"method": "r²SCAN", "program": "our DFT code", "energy_above_hull_meV_per_atom": 101, "magnetic_order": "none"}, "notes_on_the_results": {"notes": ["Aligned by the mean electrostatic potential, HSE06's valence-band top lies 0.47 eV below r²SCAN's, and its conduction-band bottom 0.08 eV below r²SCAN's, whose gap is 0.02 eV with the supercell's settings. Since its bands meet or nearly do, r²SCAN's edges needn't be the same states as HSE06's, so whatever rests on them is rough. Unless it is said below, a deep level stays put while those edges move, so its depth changes by that edge's shift.", "The level (+1/0) isn't settled: at a charge of 0, not every starting structure settled in the search for a distortion that traps its electron. It isn't known whether the defect can turn negative.", "At a charge of +1, its 4 nearest Al (at first 1.81 to 2.01 Å away) move by up to 0.2 Å outwards and 0.2 Å inwards.", "These energies put the crystal 101 meV per atom above its competing phases of other formulas, so it is taken as level with them, which narrows the chemical potentials' range or fixes them.", "These further numbers aren't settled. With a calculated band mass of 0.43 free-electron masses, a hydrogen-like model would bind the electron at a charge of 0 by roughly 0.035 eV.", "With the Fermi level at the valence-band top, C on N's site and a distant vacancy of C together cost 0.8 eV less, so there this vacancy may turn into such a pair.", "These numbers aren't settled, and are only for information. With the Fermi level at the valence-band top, the formation energy came out at 1.27 eV or less at a charge of 0. A bound isn't a run's energy, but that of the next charge with a weakly bound carrier added.", "N₂ is taken as no richer than at 1000 K and 1 bar, and all else is at 0 K. No growth is in equilibrium with so unstable a crystal. Its own atoms' chemical potentials are on average 0.10 eV higher than those that are used, and one element's may be several times that, which would shift the formation energies, but not the levels.", "With so narrow a gap in r²SCAN the bands are far from parabolic, so the band mass is rough, and so is a shallow level's depth.", "The remaining notes are on the crystal's structure and ground state.", "The ground state's bands, in r²SCAN, touch or overlap only slightly, and that functional can close a real gap."]}, "run_times": {"this_property": ["Our DFT code, r²SCAN single point (11 atoms, 100 k-points): 5 s on 4 vCPUs (AMD EPYC).", "Our DFT code, HSE06 single point (11 atoms, 128 k-points): 14 s on 16 vCPUs (AMD EPYC).", "Our DFT code, r²SCAN single point with band energies (11 atoms, 196 k-points, bands at 4 k-points): 6 s on 4 vCPUs (AMD EPYC).", "Our DFT code, r²SCAN DFPT permittivity and Born charges with their ground state (11 atoms, 100 k-points): 41 s on 16 vCPUs (AMD EPYC).", "Our DFT code, HSE06 DFPT permittivity and Born charges with their ground state (11 atoms, 100 k-points): 31 min on 16 vCPUs (AMD EPYC).", "Our DFT code, r²SCAN DFPT Γ-point phonons with their ground state (11 atoms, 100 k-points): 2.1 min on 16 vCPUs (AMD EPYC).", "pydefect, finite-size charge corrections, 7 runs: 2 to 3 s each on 4 vCPUs (AMD EPYC), summing to 17 s.", "Its runs, timed or not, include those on the perfect crystal, and any on an element, but not those behind its hull of competing phases."]}}